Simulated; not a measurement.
{"formula": "Cs2Tl2Se3", "space_group": "C2/m", "property": "relaxed structure and formation energy", "method": {"name": "r²SCAN+rVV10", "program": "our DFT code"}, "notes": ["The values with spin–orbit coupling rest on a further run, with no atom moved. All the others leave it out. In our tests on six compounds, our DFT code and VASP differed by 0.01 eV per atom on average in the coupling's effect on the formation energy.", "The hull is built from a list of measured and predicted phases of these elements, in the same method. Most of those were relaxed by a learned potential and then loosely by DFT, which in a few left the potential's cell as it was.", "Without spin–orbit coupling, which lowers free atoms of Tl, Pb, Bi and Po, the cohesive energy is too high.", "A label such as Se1 counts that element's sites, in the structure's order.", "The formation energy is relative to bcc Cs, hcp Tl and trigonal Se."], "caution": "Some of these results are doubtful; see the notes after them.", "structure": {"cell": {"a": 15.555, "b": 4.451, "c": 9.316, "beta": 123.54}, "sites": [["Cs", "4i", 0.4516, 0, 0.2459], ["Tl", "4i", 0.1941, 0, 0.2968], ["Se", "2a", 0, 0, 0], ["Se", "4i", 0.164, 0, 0.584]], "relaxed_in": "r²SCAN+rVV10", "before_relaxation": {"source": "a calculated one from the Alexandria database", "space_group": "C2/m", "cell": {"a": 17.051, "b": 4.805, "c": 8.39, "beta": 118.73}, "sites": [["Cs", "4i", 0.3997, 0, 0.1679], ["Tl", "4i", 0.1717, 0, 0.3023], ["Se", "2a", 0, 0, 0], ["Se", "4i", 0.2169, 0, 0.6791]]}}, "values": {"formation_energy_eV_per_atom": -0.843, "energy_above_hull_meV_per_atom": 52, "cohesive_energy_eV_per_atom": 2.9, "band_gap_eV": 0.42, "gap_is_direct": false, "least_direct_gap_eV": 0.66, "density_g_per_cm3": 5.63, "volume_Å3_per_atom": 38.41, "magnetic_order": "none", "formation_energy_with_spin_orbit_eV_per_atom": -0.825, "band_gap_with_spin_orbit_eV": 0.4, "least_direct_gap_with_spin_orbit_eV": 0.63, "dimensions_of_bonding": 3, "is_polar": false, "nearest_neighbours_Å": {"Tl–Se": 2.75, "Cs–Se": 3.56}, "neighbours": {"Cs": "6 Se (2 at 3.56, 2 at 3.72 and 2 at 3.78 Å) [distorted CsSe₆ trigonal prism]", "Tl": "4 Se (1 at 2.75, 2 at 2.89 and 1 at 2.96 Å) [TlSe₄, with angles of 97, 101, 106 and 125°]", "Se1": "2 Tl at 2.75 Å (180° apart) and 4 Cs at 3.56 Å", "Se2": "3 Tl (2 at 2.89 and 1 at 2.96 Å) and 4 Cs (2 at 3.72 and 2 at 3.78 Å)"}, "shortest_distances_of_other_pairs_Å": {"Tl–Tl": 3.88}, "lowest_mixture_of_other_formulas": [{"formula": "Cs3TlSe3", "space_group": "P2_1/c", "share_of_atoms": 0.5, "formation_energy_eV_per_atom": -1.125, "structure_is_by_analogy": true}, {"formula": "CsTlSe2", "space_group": "C2/c", "share_of_atoms": 0.286, "formation_energy_eV_per_atom": -0.842, "structure_is_from": "OQMD"}, {"formula": "Tl2Se", "space_group": "P3", "share_of_atoms": 0.214, "formation_energy_eV_per_atom": -0.424, "structure_is_by_analogy": true}], "energy_above_that_mixture_meV_per_atom": 52}, "notes_on_the_results": {"notes": ["DFT reaches this structure both by itself and after a learned potential has taken the relaxation's first steps. No distortion of lower symmetry was looked for, except any that an order of spins or orbitals brings, so the crystal may be unstable against one.", "With a gap as narrow as this crystal's, r²SCAN+rVV10 can put the wrong valley lowest, as it does in Ge.", "The crystal's relaxation moved far from the starting structure.", "Through its 4 Se, Tl shares edges with 2 Tl, and corners with 3 Tl (Tl–Se–Tl 101 to 180°). That count leaves out Cs.", "No moments survive from a start with parallel spins.", "The band gap is indirect, from a point near k = (0.04, 0.23, 0.47) to a point near k = (0.25, 0, 0.08). The least direct gap lies at a point near k = (0.37, 0, 0.05). Here k is in the reciprocal axes of the conventional cell.", "In r²SCAN+rVV10, a gap as narrow as this crystal's is often half the real one, or less."], "on_the_method": {"known_error": "On compounds with a large volume per atom in our tests, it missed measured formation enthalpies by 0.06 eV per atom and volumes by 1.7% on average. Its competing phases and elements may have used any of our builds. Put on one zero, their energies agreed within 0.13 meV per atom in nine of ten, but about one magnetic run in fifty ended in another state."}}, "run_times": {"relaxation_and_ground_state": ["The learned potential PET-MAD, first guess at the structure, which DFT may not use (7 atoms): 13 s on 4 vCPUs (AMD EPYC).", "Our DFT code, r²SCAN+rVV10 single point, 3 runs (7 atoms): from 8 s (40 k-points, spin-polarised) to 14 s (36 k-points, spin-polarised) on 4 vCPUs, summing to 30 s.", "Our DFT code, r²SCAN+rVV10 relaxation, 2 runs (7 atoms): 5 s (144 k-points, 2 steps) and 8 s (81 k-points, 7 steps) on 16 vCPUs.", "Our DFT code, r²SCAN+rVV10 relaxation, 2 runs (7 atoms): 21 s (36 k-points, 9 steps) and 30 s (40 k-points, 2 steps) on 4 vCPUs.", "Our DFT code, r²SCAN+rVV10 single point with band energies (7 atoms, 96 k-points, bands at 148 k-points): 11 s on 16 vCPUs (Intel Xeon).", "Our DFT code, r²SCAN+rVV10 single point with band energies, 2 runs (7 atoms, 96 k-points): 16 s (bands at 25 k-points) and 32 s (bands at 41 k-points) on 4 vCPUs (Intel Xeon).", "Our DFT code, r²SCAN+rVV10+SOC single point with band energies (7 atoms, 48 k-points, bands at 15 k-points): 6 s on 16 vCPUs (AMD EPYC).", "Together these used 17 vCPU-minutes."]}}